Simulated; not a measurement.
{"material": "amorphous SiO₂/largely crystalline HfO₂ with an oxide layer of 50% La and 50% Pa", "family": "dipole layers between amorphous silica and largely crystalline hafnia", "design": {"dopant": "La", "codopant": "Pa", "share": 50}, "added_cations_1e14_per_cm2": {"La": 3.63, "Pa": 3.63}, "method": "Learned potentials made this structure. NEP89 quenched the two films, and PET-MAD relaxed them, and then, with every mass set to 25 u, melted the middle of the stack at 5000 K, held it at 3200 K for 4.5 ps, cooled it to 1400 K in 9 ps and then to 100 K, and relaxed it. r²SCAN at 500 eV (PAW, Γ point, dipole correction) then relaxed it for up to 12 steps, towards 0.12 eV/Å. Atoms tagged 0 stayed where the potentials put them, and those tagged 2 moved as one body. The undoped stacks' and crystalline oxides' values were calculated beforehand in the DFT code, with the same PAW files. A threshold shift is the vacuum step of a blank, which is the same stack with a layer of HfO₂, less this stack's.", "check_against_measurements": "This method missed its check: for six elements, differences between mean shifts were 0.32 V off, where 0.25 was allowed and predicting no change gives 0.44. That supports a large change's direction, and not its size. The other quantities are unchecked. No measured shift was compared for Pa.", "limits": "There is no silicon channel, gate metal or fixed charge, and the layer was put at the interface by hand. The potentials have no explicit long-range electrostatics. PET-MAD's energies favour large dipoles more than r²SCAN's do, so it probably exaggerates differences between layers. The slab's free faces can set its gap. The melt's height is fixed by an assumed volume for each oxide, which the added thickness mostly repeats.", "note": "This is one small glass. Its step scatters from glass to glass by 0.6 to 1.2 V, depending on the layer, so only the mean of many is a prediction. A state's shares are as the DFT code divides it among the atoms, and another division would give other shares.", "zero_of_the_shifts": "The blank only adds HfO₂ to HfO₂, which should shift nothing, yet its vacuum step lies 0.26 ± 0.05 V from that of the stack with no layer, for an unknown cause. So the zero of these shifts is unsure by about that much, and those from the blank were mostly more negative than the measured ones.", "threshold_shift_of_all_cells_V": {"mean": -0.387, "standard_error": 0.07, "cells": 128, "mean_from_the_stack_with_no_layer": -0.122}, "r2SCAN": {"vacuum_step_hafnia_less_silica_eV": -1.737, "slab_gap_eV": 2.476, "highest_filled_state_shares": {"O": 0.91, "Si": 0.0, "Hf": 0.02, "Pa": 0.02, "La": 0.05}, "lowest_empty_state_shares": {"O": 0.12, "Si": 0.0, "Hf": 0.03, "Pa": 0.86, "La": 0.0}, "threshold_shift_V": 0.178, "largest_force_left_eV_per_angstrom": 0.07, "dopants": {"La": {"effective_coordination_number": 4.8, "oxygen_bond_angstrom": 2.361, "share_of_its_oxygens_on_Si": 0.27, "share_of_its_oxygens_on_Hf": 0.47}, "Pa": {"effective_coordination_number": 4.87, "oxygen_bond_angstrom": 2.155, "share_of_its_oxygens_on_Si": 0.1, "share_of_its_oxygens_on_Hf": 0.71}}, "Si_O_Si_bridges": 45, "oxygens_on_one_Si": 6, "O_O_bonds": 0}, "structure_from_the_learned_potentials": {"cell_angstrom": [10.5, 10.5, 30.0], "elements": "O O Si O O O O Si Si O O Si O O O Si O O Si Si Si O O Si O O O Si O O Si Si O O O O O Si Si O O O Si Si O O Si O O Si O O O O O O O O O Si O Si Si O O O O Si Si O O Si O Hf O Hf O Hf Hf O O Hf Hf O O O O Hf O O O O O O O Hf O Hf O Hf O Hf O O Hf O O Hf O O O Hf O Hf O O O O O Hf O O O Hf O O O O Hf Hf O Hf Hf Hf O O O Hf O O O O O Hf Pa La O O O O O O O O O O O Pa La La O O Pa O O La O Pa", "tags": "011101000101001110010010000011001100010010101110111010100001101011110111112211121121222211222112111112122111222222221111121112121221121222211222111111111111111111111111", "positions_angstrom": [[2.293, 9.936, 7.323], [7.648, 0.649, 10.288], [5.606, 7.751, 12.206], [2.7, 5.727, 10.742], [10.026, 10.475, 7.528], [9.484, 8.695, 11.521], [7.614, 9.796, 6.219], [3.198, 8.731, 6.729], [0.568, 2.601, 8.796], [5.296, 9.341, 12.56], [9.346, 1.275, 5.431], [4.57, 0.158, 11.926], [1.461, 1.271, 8.804], [9.196, 4.045, 5.563], [5.955, 4.123, 12.234], [7.107, 6.729, 9.662], [8.727, 9.695, 13.756], [6.15, 9.936, 8.375], [1.002, 10.329, 8.223], [7.519, 4.467, 11.86], [3.392, 6.002, 7.605], [3.493, 7.612, 7.882], [8.683, 7.688, 18.557], [0.441, 7.893, 5.928], [5.853, 1.203, 6.413], [0.282, 7.858, 7.57], [1.754, 5.787, 7.672], [6.083, 5.442, 6.87], [8.389, 7.756, 9.36], [4.92, 0.191, 10.371], [0.398, 6.431, 8.38], [9.341, 2.633, 6.352], [7.59, 5.432, 10.541], [3.751, 3.326, 10.925], [2.081, 8.043, 5.657], [0.166, 2.857, 7.254], [4.703, 9.292, 6.247], [2.967, 4.363, 9.931], [6.062, 10.117, 6.759], [10.09, 9.16, 5.347], [3.88, 3.408, 13.687], [6.029, 2.026, 8.874], [2.732, 6.484, 12.206], [9.2, 10.286, 6.123], [0.43, 9.428, 9.523], [1.519, 3.736, 9.477], [2.178, 9.279, 12.956], [9.614, 5.577, 7.785], [5.195, 9.093, 18.831], [4.638, 3.176, 12.293], [9.731, 2.352, 9.667], [6.267, 6.156, 8.313], [4.315, 6.831, 12.486], [4.55, 5.86, 6.404], [2.998, 10.495, 12.179], [10.116, 6.56, 5.417], [7.469, 5.895, 6.097], [5.995, 3.833, 6.874], [8.076, 2.392, 7.332], [6.222, 0.561, 9.522], [2.045, 7.953, 12.012], [9.087, 5.544, 6.208], [8.772, 1.728, 10.805], [3.85, 4.76, 8.575], [0.722, 9.895, 13.172], [2.074, 5.551, 13.328], [6.099, 7.559, 10.662], [9.859, 8.26, 10.023], [6.465, 2.39, 7.356], [8.098, 2.991, 11.523], [0.22, 6.841, 9.912], [9.754, 9.917, 12.557], [6.256, 4.533, 20.841], [8.091, 1.24, 20.69], [4.622, 0.504, 22.643], [8.114, 1.765, 24.222], [9.756, 4.366, 21.009], [0.999, 6.965, 20.79], [9.43, 1.65, 18.061], [6.36, 2.916, 24.651], [5.791, 3.092, 17.114], [6.404, 7.526, 18.023], [9.86, 4.351, 23.12], [6.543, 0.075, 15.189], [4.621, 5.753, 22.638], [9.866, 0.475, 24.596], [1.11, 0.509, 22.639], [4.616, 7.013, 24.219], [7.455, 8.274, 16.325], [6.668, 9.764, 21.03], [9.869, 8.166, 24.649], [8.117, 8.481, 22.836], [4.618, 8.48, 22.831], [4.53, 6.661, 18.675], [2.014, 7.191, 17.335], [4.614, 1.766, 24.222], [9.551, 6.245, 16.047], [4.416, 5.653, 20.442], [6.82, 7.167, 20.238], [5.788, 2.931, 19.061], [1.074, 8.574, 19.488], [1.111, 1.766, 24.221], [9.51, 7.175, 20.982], [1.11, 3.233, 22.83], [1.113, 7.016, 24.216], [8.624, 1.362, 16.311], [7.95, 2.801, 19.197], [8.429, 9.942, 15.654], [6.37, 0.475, 24.594], [4.613, 3.227, 22.827], [2.863, 5.724, 24.581], [9.866, 9.603, 23.123], [8.109, 5.759, 22.639], [2.862, 4.346, 23.117], [8.111, 3.232, 22.832], [1.105, 5.756, 22.636], [8.282, 0.068, 19.092], [0.614, 5.775, 19.266], [4.537, 1.344, 18.772], [10.485, 7.484, 17.339], [3.004, 9.814, 17.434], [2.864, 8.163, 24.648], [4.24, 4.188, 19.07], [4.87, 0.075, 20.256], [3.014, 7.19, 20.595], [6.364, 5.724, 24.595], [0.601, 0.542, 18.298], [6.364, 8.165, 24.653], [3.053, 8.204, 18.667], [6.369, 9.599, 23.125], [8.121, 0.508, 22.641], [1.029, 0.19, 20.231], [8.306, 8.672, 20.274], [6.362, 4.35, 23.122], [6.132, 1.714, 20.712], [9.861, 2.917, 24.649], [2.864, 0.474, 24.59], [8.115, 7.013, 24.223], [2.862, 2.915, 24.647], [0.11, 3.276, 18.022], [9.793, 9.835, 21.08], [1.116, 8.483, 22.825], [9.86, 5.725, 24.592], [2.867, 9.599, 23.122], [7.712, 6.34, 14.904], [4.668, 9.305, 15.514], [4.123, 1.174, 15.677], [2.631, 3.609, 16.492], [2.161, 1.917, 19.908], [6.684, 7.375, 13.346], [2.976, 9.958, 20.798], [10.086, 1.796, 20.367], [9.628, 0.896, 11.886], [5.159, 1.588, 12.486], [1.275, 1.554, 15.563], [7.056, 5.541, 18.222], [6.464, 4.847, 15.256], [1.131, 3.661, 19.775], [4.427, 5.061, 16.761], [6.142, 2.248, 15.072], [2.728, 4.59, 21.05], [10.124, 9.109, 16.436], [2.585, 1.409, 17.051], [5.307, 7.148, 16.343], [8.303, 5.067, 13.14], [1.691, 3.586, 14.418], [2.875, 8.932, 14.331], [8.164, 5.432, 20.016]]}, "structure_after_r2SCAN": {"cell_angstrom": [10.5, 10.5, 30.0], "elements": "O O Si O O O O Si Si O O Si O O O Si O O Si Si Si O O Si O O O Si O O Si Si O O O O O Si Si O O O Si Si O O Si O O Si O O O O O O O O O Si O Si Si O O O O Si Si O O Si O Hf O Hf O Hf Hf O O Hf Hf O O O O Hf O O O O O O O Hf O Hf O Hf O Hf O O Hf O O Hf O O O Hf O Hf O O O O O Hf O O O Hf O O O O Hf Hf O Hf Hf Hf O O O Hf O O O O O Hf Pa La O O O O O O O O O O O Pa La La O O Pa O O La O Pa", "tags": "011101000101001110010010000011001100010010101110111010100001101011110111112211121121222211222112111112122111222222221111121112121221121222211222111111111111111111111111", "positions_angstrom": [[2.293, 9.936, 7.323], [7.605, 0.685, 10.328], [5.579, 7.783, 12.142], [2.692, 5.706, 10.726], [10.026, 10.475, 7.528], [9.459, 8.693, 11.493], [7.614, 9.796, 6.219], [3.198, 8.731, 6.729], [0.568, 2.601, 8.796], [5.229, 9.355, 12.474], [9.346, 1.275, 5.431], [4.508, 0.172, 11.862], [1.461, 1.271, 8.804], [9.196, 4.045, 5.563], [5.911, 4.09, 12.067], [7.123, 6.735, 9.642], [8.676, 9.702, 13.724], [6.15, 9.936, 8.375], [1.002, 10.329, 8.223], [7.485, 4.476, 11.838], [3.392, 6.002, 7.605], [3.493, 7.612, 7.882], [8.372, 7.801, 18.522], [0.441, 7.893, 5.928], [5.853, 1.203, 6.413], [0.282, 7.858, 7.57], [1.754, 5.787, 7.672], [6.083, 5.442, 6.87], [8.399, 7.754, 9.326], [4.854, 0.203, 10.308], [0.398, 6.431, 8.38], [9.341, 2.633, 6.352], [7.612, 5.443, 10.527], [3.694, 3.261, 10.824], [2.081, 8.043, 5.657], [0.166, 2.857, 7.254], [4.703, 9.292, 6.247], [2.938, 4.36, 9.893], [6.062, 10.117, 6.759], [10.09, 9.16, 5.347], [3.834, 3.431, 13.544], [6.029, 2.026, 8.874], [2.731, 6.521, 12.153], [9.2, 10.286, 6.123], [0.436, 9.425, 9.516], [1.478, 3.763, 9.464], [2.165, 9.267, 12.901], [9.614, 5.577, 7.785], [4.954, 9.266, 18.706], [4.597, 3.159, 12.167], [9.729, 2.339, 9.67], [6.267, 6.156, 8.313], [4.326, 6.811, 12.426], [4.55, 5.86, 6.404], [2.941, 10.543, 12.169], [10.116, 6.56, 5.417], [7.469, 5.895, 6.097], [5.995, 3.833, 6.874], [8.076, 2.392, 7.332], [6.2, 0.564, 9.522], [2.088, 7.995, 11.881], [9.087, 5.544, 6.208], [8.768, 1.737, 10.82], [3.85, 4.76, 8.575], [0.693, 9.822, 13.166], [2.026, 5.656, 13.296], [6.109, 7.58, 10.617], [9.862, 8.258, 10.006], [6.465, 2.39, 7.356], [8.176, 3.028, 11.58], [0.22, 6.836, 9.912], [9.728, 9.895, 12.548], [5.973, 4.736, 20.748], [7.794, 1.451, 20.581], [4.314, 0.702, 22.525], [7.806, 1.964, 24.104], [9.46, 4.534, 20.934], [0.689, 7.132, 20.664], [9.18, 1.84, 17.965], [6.052, 3.115, 24.533], [5.51, 3.272, 17.023], [6.169, 7.693, 17.941], [9.552, 4.55, 23.002], [6.408, 0.249, 14.912], [4.314, 5.952, 22.52], [9.559, 0.674, 24.478], [0.803, 0.708, 22.521], [4.308, 7.212, 24.101], [7.13, 8.642, 16.375], [6.377, 9.958, 20.917], [9.562, 8.365, 24.531], [7.81, 8.68, 22.718], [4.311, 8.679, 22.713], [4.266, 6.862, 18.525], [1.752, 7.302, 17.29], [4.307, 1.964, 24.104], [9.214, 6.395, 16.043], [4.132, 5.843, 20.307], [6.521, 7.36, 20.173], [5.512, 3.133, 18.945], [0.762, 8.733, 19.368], [0.804, 1.965, 24.103], [9.203, 7.382, 20.921], [0.803, 3.432, 22.711], [0.806, 7.215, 24.098], [8.401, 1.532, 16.219], [7.692, 2.992, 19.108], [8.235, 10.111, 15.567], [6.063, 0.674, 24.476], [4.306, 3.426, 22.709], [2.556, 5.922, 24.463], [9.559, 9.802, 23.005], [7.802, 5.958, 22.521], [2.555, 4.545, 22.999], [7.804, 3.431, 22.713], [0.798, 5.955, 22.518], [8.014, 0.266, 18.994], [0.19, 5.954, 19.171], [4.268, 1.528, 18.646], [10.218, 7.583, 17.325], [2.77, 9.962, 17.342], [2.556, 8.362, 24.529], [3.957, 4.381, 18.955], [4.589, 0.255, 20.107], [2.714, 7.348, 20.471], [6.057, 5.922, 24.477], [0.326, 0.689, 18.183], [6.056, 8.364, 24.535], [2.779, 8.381, 18.567], [6.062, 9.798, 23.007], [7.814, 0.707, 22.522], [0.753, 0.342, 20.093], [8.014, 8.893, 20.181], [6.055, 4.549, 23.004], [5.839, 1.893, 20.593], [9.554, 3.116, 24.531], [2.556, 0.673, 24.472], [7.808, 7.212, 24.105], [2.555, 3.114, 24.529], [-0.04, 3.394, 17.958], [9.5, 10.04, 20.969], [0.809, 8.682, 22.707], [9.553, 5.924, 24.473], [2.56, 9.798, 23.004], [7.401, 6.366, 14.914], [4.619, 9.447, 15.459], [3.929, 1.238, 15.624], [2.432, 3.691, 16.237], [1.891, 2.079, 19.787], [6.666, 7.486, 13.297], [2.693, 10.107, 20.628], [9.829, 1.987, 20.259], [9.629, 0.879, 11.877], [5.124, 1.592, 12.405], [1.102, 1.619, 15.41], [6.808, 5.683, 18.162], [6.125, 4.88, 15.1], [0.769, 3.772, 19.818], [4.11, 5.224, 16.618], [5.905, 2.406, 14.962], [2.422, 4.785, 20.926], [9.854, 9.21, 16.439], [2.354, 1.534, 16.946], [5.299, 7.146, 16.159], [8.102, 5.112, 13.191], [1.586, 3.567, 14.151], [2.897, 8.853, 14.239], [7.875, 5.682, 19.962]]}, "run_times": ["melt and quench of 2 cells with the learned potential PET-MAD, 64 runs (168 atoms): 1,933 to 6,230 s each on 4 vCPUs (AMD EPYC, Intel Xeon).", "r²SCAN relaxation, 128 runs (168 atoms): 371 to 2,107 s each on 16 vCPUs (AMD EPYC, Intel Xeon).", "HSE06 single point, 4 runs (168 atoms): 621 to 896 s each on 16 vCPUs (AMD EPYC, Intel Xeon)."]}